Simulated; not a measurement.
{"formula": "V3SI7", "space_group": "Cm", "property": "magnetic ground state among collinear orders", "method": {"name": "r²SCAN+U+rVV10 (U = 1 eV on V)", "program": "dft", "known_error": "On oxides and halides with a U in our tests, it told rightly whether a magnet has a net moment or is an antiferromagnet in 158 of 184, missed measured ordered moments by 0.3 μB on average, and gave an order to 10 of 11 that really have none. Its competing phases and elements may have used any of our builds. Put on one zero, their energies agreed within 0.13 meV per atom in nine of ten, but about one magnetic run in fifty ended in another state."}, "notes": ["The moments are spins alone, and a site's is that within a sphere whose radius is about 0.4 of its atom's shortest bond.", "A label such as V2 counts that element's sites, in the structure's order.", "The values with spin–orbit coupling rest on a further run, with no atom moved and the spins started along c. All the others leave it out.", "The ground state's two gaps alone don't show whether spin–orbit coupling has inverted the bands.", "In our tests on five chlorides and bromides, the gap in r²SCAN with a U was up to 1.5 eV too narrow.", "With spin–orbit coupling a gap in r²SCAN+U+rVV10 is usually too narrow, unless the bands are inverted, so it needn't be nearer the real one than the gap without.", "With a U, an order of the d orbitals can distort a crystal far more than it really does."], "caution": "Some of these results are doubtful; see the notes after them.", "values": {"magnetic_order": "ferromagnetic", "kind_of_order_is_decided_in_this_method": false, "net_moment_μB_per_formula_unit": 6.0, "magnetisation_T": 0.2, "site_moments_μB": {"V2": 1.87, "V1": 1.94, "S": -0.13, "I3": -0.05, "I5": -0.08, "I2": -0.06, "I4": -0.08, "I1": -0.06}, "with_spin_orbit": {"sizes_of_spin_moments_μB": {"V": 1.9}, "net_spin_moment_μB_per_formula_unit": 6.03}, "without_it_on_the_same_k_points": {"sizes_of_spin_moments_μB": {"V": 1.9}, "net_spin_moment_μB_per_formula_unit": 6.0}, "list_of_orders": [{"order": "parallel spins", "energy_meV_per_magnetic_atom": 0}, {"order": "spins opposed in none of the V–V pairs at 3.46 Å, none at 4.26 Å and all at 6.64 Å", "energy_meV_per_magnetic_atom": 1.7}, {"order": "spins opposed in none of the V–V pairs at 3.46 Å, 2/3 at 4.26 Å and all at 6.64 Å", "energy_meV_per_magnetic_atom": 12.1}, {"order": "spins opposed in none of the V–V pairs at 3.46 Å, 2/3 at 4.26 Å and none at 6.64 Å", "energy_meV_per_magnetic_atom": 12.3}]}, "structure": {"cell": {"a": 13.669, "b": 7.773, "c": 6.614, "beta": 90.55}, "sites": [["V", "2a", 0, 0, 0], ["V", "4b", 0.2395, 0.2319, 0.9951], ["S", "2a", 0.1604, 0, 0.832], ["I", "2a", 0.3302, 0, 0.2534], ["I", "2a", 0.6645, 0, 0.7587], ["I", "2a", 0.8269, 0, 0.2399], ["I", "4b", 0.0799, 0.2464, 0.25], ["I", "4b", 0.4107, 0.2515, 0.7639]], "relaxed_in": "r²SCAN+U+rVV10 (U = 1 eV on V)", "starting_structure": "a guess, made by putting other elements into a structure that a learned potential had relaxed, and scaling its cell"}, "ground_state": {"method": "r²SCAN+U+rVV10", "program": "dft", "energy_above_hull_meV_per_atom": 47}, "notes_on_the_results": {"notes": ["By their coarse meshes of k-points, the list's energies can be several meV off.", "The crystal's relaxation began in space group P3m1 with 11 atoms in the primitive cell, and didn't keep that symmetry.", "The magnetic order is undecided, since the states that were compared may fill their orbitals differently. The values are for the one that ends lowest.", "This is the lowest state found from 15 collinear starts. The list's distances and energies, per V, are from rougher runs with fewer k-points, on the structure relaxed from parallel spins. The list leaves out further states, from +43 up.", "The electrons with a U may settle in several states, and this is the lowest that a search found in this cell. The orbitals with a U have less symmetry than the starting structure, and the atoms were free to follow. A second search, in the final magnetic order, lowered the energy by 22 meV per atom, so the magnetic orders were ranked with other orbitals, and the ranking is in doubt."]}}